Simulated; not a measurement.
{"formula": "Sc3Mn2Co7", "space_group": "R-3m", "property": "relaxed structure and formation energy", "method": {"name": "r²SCAN", "program": "dft", "known_error": "On magnetic metals in our tests, it missed measured formation enthalpies by 0.08 eV per atom and volumes by 2% on average. Its competing phases and elements may have used any of our builds. Put on one zero, their energies agreed within 0.13 meV per atom in nine of ten, but about one magnetic run in fifty ended in another state."}, "notes": ["A learned potential took the relaxation's first steps, and DFT finished it. No distortion of lower symmetry was looked for, except any that an order of spins or orbitals brings, so the crystal may be unstable against one.", "The hull is built from a list of measured and predicted phases of these elements, in the same method. Most of those were relaxed by a learned potential and then loosely by DFT, which in a few left the potential's cell as it was.", "In our tests the cohesive energies of 22 transition metals missed by 0.4 eV per atom on average, and a compound carries its elements' errors in proportion.", "The states at the Fermi level are averaged over about 0.1 eV.", "A label such as Sc1 counts that element's sites, in the structure's order.", "The formation energy is relative to hcp Sc (ferromagnetic in r²SCAN, unlike the real metal; the moments lower that metal by about 40 meV per Sc atom), antiferromagnetic δ-Mn (lower in r²SCAN than its usual form) and ferromagnetic fcc Co (lower in r²SCAN than its usual form).", "Our list of phases has no other structure of this formula, so none was compared.", "r²SCAN puts the magnetic metals Cr, Fe and Co too low in energy beside many of their compounds, so one that has been made can seem unstable, most of all where that element is among its competing phases. In our tests, the formation energies of CoSb, Co₂P, Zr₂Co, HfCo₂, FeGe, FeSi and Cr₃Si lay about 0.1 to 0.2 eV per atom above measured ones, but those of Pt's alloys with Cr or Fe (CrPt₃, FePt, FePt₃ and Fe₃Pt) lay about as far below.", "r²SCAN can give a metal moments that are too large, or that the real one lacks, and can choose the wrong order."], "structure": {"cell": {"a": 4.946, "c": 23.476}, "sites": [["Sc", "3a", 0, 0, 0], ["Sc", "6c", 0, 0, 0.1415], ["Mn", "6c", 0, 0, 0.3339], ["Co", "3b", 0, 0, 0.5], ["Co", "18h", 0.1646, 0.8354, 0.2472]], "relaxed_in": "r²SCAN", "before_relaxation": {"source": "a calculated one from the Alexandria database", "space_group": "R-3m", "cell": {"a": 4.913, "c": 23.078}, "sites": [["Sc", "3a", 0, 0, 0], ["Sc", "6c", 0, 0, 0.1402], ["Mn", "6c", 0, 0, 0.3344], ["Co", "3b", 0, 0, 0.5], ["Co", "18h", 0.1642, 0.8358, 0.2498]]}}, "values": {"formation_energy_eV_per_atom": -0.217, "energy_above_hull_meV_per_atom": 47, "cohesive_energy_eV_per_atom": 4.52, "band_gap_eV": 0.0, "states_at_fermi_level_per_eV_per_atom": 0.78, "unenhanced_sommerfeld_coefficient_mJ_per_K2_per_mol_of_atoms": 1.83, "density_g_per_cm3": 6.58, "volume_Å3_per_atom": 13.82, "magnetic_order": "ferromagnetic", "kind_of_order_is_decided_in_this_method": true, "net_moment_μB_per_formula_unit": 15.47, "dimensions_of_bonding": 3, "is_polar": false, "nearest_neighbours_Å": {"Co–Co": 2.38, "Mn–Co": 2.47, "Sc–Co": 2.79, "Sc–Mn": 2.86}, "neighbours": {"Sc1": "6 Mn at 2.86 Å, 12 Co at 3.19 Å and 2 Sc at 3.32 Å", "Sc2": "12 Co (6 at 2.79, 3 at 2.86 and 3 at 2.92 Å) and 4 Sc (3 at 3.09 and 1 at 3.32 Å)", "Mn": "6 Co (3 at 2.47 and 3 at 2.48 Å), 3 Sc at 2.86 Å and 3 Mn at 2.86 Å", "Co1": "6 Co at 2.38 Å and 6 Sc at 2.92 Å [icosahedron]", "Co2": "5 Co (1 at 2.38, 2 at 2.44 and 2 at 2.50 Å), 2 Mn at 2.47 and 2.48 Å and 5 Sc (2 at 2.79, 1 at 2.86 and 2 at 3.19 Å) [icosahedron]"}, "lowest_mixture_of_other_formulas": [{"formula": "ScCo2", "space_group": "Fd-3m", "share_of_atoms": 0.75, "formation_energy_eV_per_atom": -0.275, "structure_is_from": "the Materials Project"}, {"formula": "Mn2Co", "space_group": "I4/mmm", "share_of_atoms": 0.25, "formation_energy_eV_per_atom": -0.227, "structure_is_from": "our own calculations"}], "energy_above_that_mixture_meV_per_atom": 47}, "run_times": {"relaxation_and_ground_state": ["The learned potential PET-OMat, first guess at the structure, which DFT may not use (12 atoms): 8 s on 4 vCPUs (AMD EPYC).", "r²SCAN single point, 2 runs (12 atoms, spin-polarised): 26 s (64 k-points) and 96 s (256 k-points, light settings) on 4 vCPUs (Intel Xeon).", "r²SCAN relaxation, 3 runs (spin-polarised): from 30 s (12 atoms, 256 k-points, 7 steps) to 55 s (24 atoms, 128 k-points, 6 steps) on 16 vCPUs, summing to 1.9 min.", "r²SCAN single point, 6 runs (12 atoms, 256 k-points, spin-polarised, light settings): 33 to 58 s each on 4 vCPUs (Intel Xeon), summing to 4.5 min.", "r²SCAN single point, 7 runs (spin-polarised): from 16 s to 61 s (both of those: 24 atoms, 128 k-points, light settings) on 16 vCPUs, summing to 3.3 min.", "r²SCAN single point with band energies (12 atoms, 500 k-points, bands at 150 k-points, spin-polarised): 25 s on 16 vCPUs (Intel Xeon).", "Together these used 1.9 vCPU-hours."]}}